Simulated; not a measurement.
{"formula": "Sr2PdGe", "space_group": "Amm2", "property": "electric field gradients and quadrupole couplings", "method": {"name": "r²SCAN", "program": "our DFT code", "known_error": "In our tests on 74 crystals, 83 quadrupole couplings of various elements lay typically 10% from the measured ones, and within 25% four times in five, though small ones can be far off."}, "notes": ["The gradients are for atoms at rest. Vzz is the tensor's principal value of largest size. A coupling is the size of eQVzz/h, for the isotope's tabulated quadrupole moment Q (Stone, IAEA, INDC(NDS)-0833, 2021). A site's number counts its element's sites in the structure's order.", "The gradient at Pd is what is left of large parts that cancel. In our repeats of gradients over 0.3 × 10²¹ V/m² that passed our other checks, our DFT code's and VASP's sizes differed by over a quarter at 3 of 36 sites of Pd and 12 of 55 of Pt."], "caution": "Some of these results are doubtful; see the notes after them.", "values": {"sites": {"Sr1": {"Vzz_1e21_V_per_m2": -2.22, "asymmetry": 0.49, "isotope": "87Sr", "quadrupole_coupling_size_MHz": 16.4, "highest_NQR_line_MHz": 2.67}, "Sr2": {"Vzz_1e21_V_per_m2": 6.1, "asymmetry": 0.53, "isotope": "87Sr", "quadrupole_coupling_size_MHz": 45.0, "highest_NQR_line_MHz": 7.33}, "Pd": {"Vzz_1e21_V_per_m2": -15.3, "asymmetry": 0.04, "isotope": "105Pd", "quadrupole_coupling_size_MHz": 245, "highest_NQR_line_MHz": 73.4}, "Ge": {"Vzz_1e21_V_per_m2": 3.74, "asymmetry": 0.4, "Vzz_axis": "along c", "isotope": "73Ge", "quadrupole_coupling_size_MHz": 17.7, "highest_NQR_line_MHz": 2.92}}}, "structure": {"cell": {"a": 4.588, "b": 4.791, "c": 10.555}, "sites": [["Sr", "2a", 0, 0, 0], ["Sr", "2b", 0.5, 0, 0.289], ["Pd", "2a", 0, 0, 0.6935], ["Ge", "2b", 0.5, 0, 0.5968]], "relaxed_in": "r²SCAN", "starting_structure": "a calculated one from the Alexandria database"}, "ground_state": {"method": "r²SCAN", "program": "our DFT code", "energy_above_hull_meV_per_atom": 50, "magnetic_order": "none"}, "notes_on_the_results": {"notes": ["By Löwdin's projections, Ge's p orbital along the axis of Vzz holds 1.06 electrons, and the two across it 1.09 each on average. These counts move charge from anions to cations, so they compare only between sites with like neighbours, and to about 0.03 electron. In our tests an imbalance of under 0.2 electron followed the gradient poorly.", "At Sr1, Sr2 and Pd, a coarser mesh of k-points may change the gradient by up to a quarter, or by 0.04 × 10²¹ V/m² where it is small."]}, "run_times": {"this_property": ["Our DFT code, r²SCAN single point with electric field gradients, 2 runs (4 atoms): 16 s (3,456 k-points) and 40 s (8,712 k-points) on 16 vCPUs (AMD EPYC).", "Our DFT code, r²SCAN single point (4 atoms, 2,000 k-points): 52 s on 4 vCPUs (AMD EPYC).", "Together these used 18 vCPU-minutes."]}}